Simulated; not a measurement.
{"formula": "Ca3BiN", "space_group": "Pm-3m", "property": "point defect", "of": {"defect": "interstitial Bi"}, "method": {"name": "HSE06 supercell at one k-point, with the atoms held where r²SCAN left them after a search in PBEsol, and corrected for its size", "program": "VASP 6.6.1, with our DFT code for the band gap and the permittivities, our DFT code for the step to the valence-band top, and pydefect 0.10.1 for the correction", "known_error": "This sort of defect wasn't checked systematically, but donors' levels deeper than 0.1 eV were 0.3 eV from measured ones on average, and anion vacancies' 0.5 eV. Any check of this hybrid's levels against measurement, here or in the notes, used r²SCAN's step from the supercell's highest filled level to the valence-band top. None was repeated with the hybrid's own step, which is used here. That step is calculated in our DFT code, and is taken to be the same in VASP."}, "notes": ["Each charge's spin was chosen at a k-point that splits degenerate levels, and in PBEsol unless another came close there, so a higher one may be the true one. Only its likeliest places were calculated, so a lower one may have been missed. Only the nearest neighbours are listed, so longer bonds may be left out.", "The remaining notes are on the crystal's structure and ground state.", "The ground state's two gaps alone don't show whether spin–orbit coupling has inverted the bands.", "Without spin–orbit coupling, the gap in r²SCAN of a compound of Pb, Bi or Po can be far wider than the real one, as it is in PbTe and Bi₂Te₃.", "With spin–orbit coupling a gap in r²SCAN is usually too narrow, unless the bands are inverted, so it needn't be nearer the real one than the gap without."], "structure": {"cell": {"a": 4.885}, "sites": [["Ca", "3c", 0, 0.5, 0.5], ["Bi", "1a", 0, 0, 0], ["N", "1b", 0.5, 0.5, 0.5]], "relaxed_in": "r²SCAN", "starting_structure": "a measured one from the Crystallography Open Database"}, "values": {"host_band_gap_eV": 1.05, "stable_charges": [0, -1], "transition_levels": [{"charges": "0/-1", "above_valence_band_eV": 0.07, "below_conduction_band_eV": 0.98}]}, "ground_state": {"method": "r²SCAN", "program": "our DFT code", "energy_above_hull_meV_per_atom": 0, "magnetic_order": "none"}, "notes_on_the_results": {"notes": ["Charges from +3 to −3 were calculated, in a supercell of 50 atoms whose images lie 10.9 Å apart. There, at one mean-value k-point, away from Γ, VASP relaxed 33 defect structures with PBEsol, and then, with r²SCAN, the best at each charge that the defect held. A relaxation stops, often at its first step in the second functional, once it is predicted to gain under 4 meV more in the first or 8 meV in the second, and that gain is counted. One that runs out of steps may have up to 50 meV left. The size correction (after Kumagai and Oba) uses a static permittivity of 24.", "VASP then ran HSE06 on five of the defect's structures and on the perfect cell, with the atoms held. Those are the states that were stable in r²SCAN or might become so, and the hybrid hasn't tested any other charge. The valence-band top is the perfect cell's highest level, moved by HSE06's own step from its k-point to the true top, and the gap of 1.1 eV is HSE06's by our DFT code. These values leave out spin–orbit coupling, which narrows the ground state's gap by 0.34 eV. The step from the perfect cell's highest filled level to the valence-band top is 0.53 eV, by two HSE06 runs in our DFT code on r²SCAN's structures: the perfect supercell at its one k-point, and the crystal's own cell on a k-mesh. Having only one k-point shifts that level, usually downwards through the exact exchange, and counting the step from it cancels that error.", "As the Fermi level rises through the gap, the defect's charge goes from 0 to −1. (0/−1) lies 0.07 eV above the valence-band top and 0.98 eV below the conduction-band bottom. No positive state was found to be stable in the gap (though the crossing (+1/0) lies only 0.10 eV inside the valence band).", "At a charge of −1, it has 1 Bi at 2.79 Å and 4 Ca at 2.93 Å, and one Bi atom has moved 1.4 Å away from it. At a charge of 0, with one unpaired electron and 53% of the atoms' spin on two Bi, it has 1 Bi at 2.76 Å and 4 Ca at 2.90 to 3.00 Å, and one Bi atom has moved 1.4 Å away from it.", "At a charge of −1, besides the usual starting structures, one of the structures began with this Bi in the void that it takes at a charge of +1. No such starting structure gave a lower state that holds its charge."]}, "run_times": {"this_property": ["Our DFT code, HSE06 single point (5 atoms, 128 k-points): 8 s on 16 vCPUs (AMD EPYC).", "Our DFT code, r²SCAN single point with band energies (5 atoms, 256 k-points, bands at 4 k-points): 8 s on 4 vCPUs (Intel Xeon).", "Our DFT code, r²SCAN DFPT Γ-point phonons, permittivity and Born charges with their ground state (5 atoms, 500 k-points, 2,916-point k-mesh for the density and further k-points of its own for the field's response): 59 s on 4 vCPUs (AMD EPYC 9R45).", "pydefect, finite-size charge corrections, 40 runs: 2 to 3 s each on 4 vCPUs, summing to 87 s.", "Our DFT code, HSE06 single point of the perfect supercell for the step to the valence-band top (50 atoms, 1 k-point): 37 s on 16 vCPUs (Intel Xeon).", "Our DFT code, HSE06 single point with band edges for the step to the valence-band top (5 atoms, 125 k-points): 11 s on 16 vCPUs (Intel Xeon).", "Its runs, timed or not, include those on the perfect crystal, and the semilocal search for the defect's structures."]}}